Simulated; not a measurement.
{"formula": "Co3Ni", "space_group": "Pm-3m", "property": "relaxed structure and formation energy", "method": {"name": "r²SCAN", "program": "dft", "known_error": "On magnetic metals in our tests, it missed measured formation enthalpies by 0.08 eV per atom and volumes by 2% on average. Its competing phases and elements may have used one too. Put on one zero, their energies agreed within 0.13 meV per atom in nine of ten, but about one magnetic run in fifty ended in another state."}, "notes": ["A learned potential took the relaxation's first steps, and DFT finished it. No distortion of lower symmetry was looked for, except any that an order of spins or orbitals brings, so the crystal may be unstable against one.", "The hull is built from a list of measured and predicted phases of these elements, in the same method. Most of those were relaxed by a learned potential and then loosely by DFT, which in a few left the potential's cell as it was.", "In our tests the cohesive energies of 22 transition metals missed by 0.4 eV per atom on average, and a compound carries its elements' errors in proportion.", "The states at the Fermi level are averaged over about 0.1 eV.", "The formation energy is relative to ferromagnetic fcc Co (lower in r²SCAN than its usual form) and ferromagnetic fcc Ni.", "The relaxed crystal is itself among the listed phases, one from the Materials Project.", "r²SCAN puts the magnetic metals Cr, Fe and Co too low in energy beside many of their compounds, so one that has been made can seem unstable, most of all where that element is among its competing phases. In our tests, the formation energies of CoSb, Co₂P, Zr₂Co, HfCo₂, FeGe, FeSi and Cr₃Si lay about 0.1 to 0.2 eV per atom above measured ones, but those of Pt's alloys with Cr or Fe (CrPt₃, FePt, FePt₃ and Fe₃Pt) lay about as far below.", "r²SCAN can give a metal moments that are too large, or that the real one lacks, and can choose the wrong order."], "caution": "Some of these results are doubtful; see the notes after them.", "structure": {"cell": {"a": 3.498}, "sites": [["Co", "3c", 0, 0.5, 0.5], ["Ni", "1a", 0, 0, 0]], "relaxed_in": "r²SCAN", "before_relaxation": {"source": "a calculated one from the Materials Project", "space_group": "Pm-3m", "cell": {"a": 3.497}, "sites": [["Co", "3c", 0, 0.5, 0.5], ["Ni", "1a", 0, 0, 0]]}}, "values": {"formation_energy_eV_per_atom": -0.007, "energy_above_hull_meV_per_atom": 14, "cohesive_energy_eV_per_atom": 4.72, "band_gap_eV": 0.0, "states_at_fermi_level_per_eV_per_atom": 0.73, "unenhanced_sommerfeld_coefficient_mJ_per_K2_per_mol_of_atoms": 1.73, "density_g_per_cm3": 9.14, "volume_Å3_per_atom": 10.7, "magnetic_order": "ferromagnetic", "kind_of_order_is_decided_in_this_method": true, "net_moment_μB_per_formula_unit": 6.27, "dimensions_of_bonding": 3, "is_polar": false, "nearest_neighbours_Å": {"Co–Co": 2.47, "Co–Ni": 2.47}, "neighbours": {"Co": "8 Co at 2.47 Å and 4 Ni at 2.47 Å [cuboctahedron]", "Ni": "12 Co at 2.47 Å [cuboctahedron]"}, "shortest_distances_of_other_pairs_Å": {"Ni–Ni": 3.5}, "lowest_mixture_of_other_formulas": [{"formula": "CoNi", "space_group": "Pmma", "share_of_atoms": 0.5, "formation_energy_eV_per_atom": -0.024, "structure_is_from": "our own calculations"}, {"formula": "Co", "share_of_atoms": 0.5}], "energy_above_that_mixture_meV_per_atom": 5}, "notes_on_the_results": {"notes": ["The crystal lies 14 meV per atom above another structure of this formula, one from the Materials Project in space group P6_3/mmc. That structure has a formation energy of −0.021 eV per atom and 10.6 Å³ per atom, and is listed with 8 atoms in its primitive cell. On its own mesh of k-points, that structure's gap is zero in r²SCAN."]}, "run_times": {"relaxation_and_ground_state": ["The learned potential PET-OMat, first guess at the structure, which DFT may not use (4 atoms): 11 s on 4 vCPUs (AMD EPYC).", "r²SCAN single point, 8 runs: from 5 s (4 atoms, 256 k-points, spin-polarised) to 29 s (8 atoms, 980 k-points, spin-polarised) on 4 vCPUs (AMD EPYC), summing to 92 s.", "r²SCAN single point, 2 runs (16 atoms, spin-polarised): 7 s (256 k-points, light settings) and 12 s (500 k-points) on 16 vCPUs (AMD EPYC).", "r²SCAN relaxation (4 atoms, 864 k-points, spin-polarised, 5 steps): 7 s on 4 vCPUs (AMD EPYC).", "r²SCAN relaxation, 4 runs (spin-polarised): from 11 s (4 atoms, 5,324 k-points, 6 steps) to 20 s (8 atoms, 432 k-points, 13 steps) on 16 vCPUs (AMD EPYC), summing to 66 s.", "r²SCAN single point, 4 runs (spin-polarised, light settings): from 11 s to 2.1 min (both of those: 4 atoms, 11×11×11 k-mesh) on 4 vCPUs (AMD EPYC), summing to 3.4 min.", "r²SCAN single point with band energies (4 atoms, 5,324 k-points, bands at 176 k-points, spin-polarised): 21 s on 4 vCPUs (AMD EPYC).", "Together these used 45 vCPU-minutes."]}}